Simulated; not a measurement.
{"fragment": "CH3Cl", "formula": "CH3Cl", "face": "β-Mo₂N(001)", "about": "Part of a network of reactions for the thermal atomic layer deposition of Mo2N on itself. The slab was cut from the crystal at rev-vdW-DF2's lattice (a = 4.244, c = 7.987 Å), and is 10.3 Å thick, with its lowest 67% of atoms held and Mo and N outermost. In rev-vdW-DF2 it had the lowest surface energy of 12 endings with the film's own formula, of 8 low-index faces that aren't polar, each in its smallest cell. In rev-vdW-DF2's tests of this slab with Cl, CO and an adatom, a finer k-mesh than the energies' moved an energy of adsorption by up to 0.03 eV (1.3%), a wider cell (where the site was the same) by 0.01 eV (0.4%), and more held layers by 0.01 eV (0.6%), where the percentages are of those energies' mean size. In rev-vdW-DF2 3.5% of the bulk crystal's phonon modes are imaginary, down to 125i cm⁻¹, so it may distort, though this slab didn't. By that functional's static energies this ending would take up more N wherever the film is stable, so a lone fragment here binds to a face that would probably be partly covered. Vibrations are taken on a rigid slab, so by the reduced mass the stretch of a bond to one of its N, other than H's, can be a quarter or more too low. The film is taken to be this form of the crystal, though it may grow in another, or be amorphous.", "method": "Plane-wave PAW DFT. rev-vdW-DF2 made the structures and vibrations, from starts that learned potentials proposed, and r²SCAN+rVV10, optB88-vdW and RPBE are single points on those structures. optB88-vdW is close kin to rev-vdW-DF2, so their agreement shows little, and RPBE has no dispersion, so it binds large fragments too weakly. A star marks what is adsorbed. Each fragment is alone in its cell on a clean face, where a film that grows is crowded and rough. Energies are electronic, with no zero-point energy unless they say so. The slab is Mo72N36, with its lowest 72 atoms held, in a cell of 1.08 nm² by 27.5 Å, with a dipole correction. Its k-mesh is 2×2 shifted for structures and 3×3 shifted for energies, which are extrapolated from a Gaussian smearing of 0.2 eV. Each energy had a search for lower electronic states. rev-vdW-DF2's also tested for a magnet, and the other methods have spin only where it found one. Free molecules and solids were relaxed in rev-vdW-DF2 too, in cells and meshes of their own, and each method has one cutoff for them and the slab. Atoms count as bonded within 1.22 times the sum of their covalent radii plus 0.1 Å, and hollows of different stacking aren't told apart. Wavenumbers are with the slab held still, so by the reduced mass the stretch of a bond to one of its atoms is too low, by up to about half where that atom is much the lighter.", "search": "The learned potential PET-MAD relaxed 40 starts, which were made by docking it at random sites. It then tried 16 changes to the lowest. Another learned potential relaxed 96 more starts. DFT relaxed 5 of the proposed structures.", "known_errors": ["Against 9 binding energies of H, O and small molecules on Ru, Rh and Ir, derived from measurements, the mean absolute error was 0.33 eV (29% of the mean size) in rev-vdW-DF2, 0.49 (43%) in r²SCAN+rVV10, 0.33 (29%) in optB88-vdW and 0.29 (25%) in RPBE. In rev-vdW-DF2, all of them were too strong. RPBE's error is mostly that of NH₃ and two alkanes, which it binds too weakly or not at all. In rev-vdW-DF2, 7 differences between them of over 0.2 eV (0.61 on average) were 25% off, and 100% had the right sign. So rev-vdW-DF2 missed our pass mark (0.2 eV and 25%, with differences under 50% off and 85% right in sign). Trends between faces are barely tested. No measured case had a halogen, a precursor or a large ligand, or was on Mo or a compound.", "A random 75 early fragments were searched again, about three times as hard and from another seed. In rev-vdW-DF2 that found a state over 0.1 eV lower (3% of a mean formation energy) in 6 of them, by at most 0.8 eV. The larger ones among them had had about 50 to 65 starts on PET-MAD, where later ones have 112."], "adsorption_energy_eV": {"reaction": "CH3Cl(g) → CH3Cl*", "rev-vdW-DF2": -0.76, "r²SCAN+rVV10": -0.85, "optB88-vdW": -0.8, "RPBE": -0.12, "range": "0.73 eV, 115% of their mean size (0.09 eV without RPBE)", "signs": "agree"}, "formation_energy_eV": {"reaction": "CH4(g) + HCl(g) → CH3Cl* + H2(g)", "rev-vdW-DF2": 0.09, "r²SCAN+rVV10": 0.1, "optB88-vdW": 0.02, "RPBE": 0.81, "range": "0.79 eV, 310% of their mean size (0.08 eV without RPBE)", "signs": "too near zero to tell"}, "desorption": {"about": "Whole, by detailed balance with an ideal gas, assuming that every collision sticks with no barrier, on 15 sites a nm². It may react sooner. The adsorbate's atoms vibrate harmonically on a rigid slab, with imaginary modes and those under 50 cm⁻¹ raised to that, which understates the entropy of what is loosely bound.", "°C": [200, 300, 400], "rev-vdW-DF2_zero_point_change_on_adsorbing_eV": 0.02, "free_energy_of_adsorption_at_10_Pa_eV": {"rev-vdW-DF2": [0.34, 0.55, 0.76], "r²SCAN+rVV10": [0.25, 0.46, 0.68], "optB88-vdW": [0.29, 0.51, 0.72]}, "log10_rate_constant_per_s": {"rev-vdW-DF2": [7.6, 8.9, 9.7], "r²SCAN+rVV10": [6.7, 8.1, 9.0], "optB88-vdW": [7.2, 8.5, 9.4], "range": [0.9, 0.8, 0.7]}, "unbound_at_this_structure_or_too_weakly_bound_for_a_rate_in": ["RPBE"]}, "in_rev-vdW-DF2": {"bonded": "Cl to 1 Mo", "bonds_to_the_slab_Å": {"Cl5–Mo(s)": [2.55]}, "own_bonds_Å": {"C1–H2": 1.09, "C1–H3": 1.09, "C1–H4": 1.09, "C1–Cl5": 1.83}, "bader_charge_e": -0.06, "bader_charges_e": {"C1": 0.09, "H2": 0.05, "H3": 0.05, "H4": 0.05, "Cl5": -0.3}, "work_function_eV": {"clean": 4.15, "with_it": 3.59}, "d_band_centre_of_the_bonded_atoms_when_clean_eV": -0.35, "largest_move_of_a_slab_atom_Å": 0.06, "wavenumbers_cm-1": "17 53 81 111 136 192 588 968 969 1295 1401 1401 2956 3073 3079", "structure_Å": "C1 0.00 0.00 3.17; H2 1.02 0.23 2.85; H3 -0.30 -1.01 2.86; H4 -0.14 0.16 4.25; Cl5 -1.11 1.17 2.32; Mo(s) -0.92 0.98 -0.22"}, "run_times": ["a search for a fragment's poses with the learned potential PET-MAD (113 atoms): 230 s on 16 vCPUs (Intel Xeon).", "relaxations with a learned potential, and not DFT (113 atoms): 8 s on one shared H100.", "rev-vdW-DF2 relaxation of a slab, 6 runs (108 to 113 atoms): 56 to 439 s each on 16 vCPUs (AMD EPYC, Intel Xeon).", "rev-vdW-DF2 single point on a slab, with a search for lower electronic states, 3 runs (108 to 113 atoms): 31 to 1,487 s each on 16 vCPUs (AMD EPYC, Intel Xeon).", "r²SCAN+rVV10 single point on a slab, with a search for lower electronic states, 2 runs (108 to 113 atoms): 227 to 526 s each on 16 vCPUs (AMD EPYC, Intel Xeon).", "optB88-vdW single point on a slab, with a search for lower electronic states, 2 runs (108 to 113 atoms): 95 to 103 s each on 16 vCPUs (Intel Xeon).", "RPBE single point on a slab, with a search for lower electronic states, 2 runs (108 to 113 atoms): 122 to 557 s each on 16 vCPUs (Intel Xeon).", "rev-vdW-DF2 force constants of an adsorbate by finite differences in the DFT code (113 atoms): 2,066 s on 16 vCPUs (Intel Xeon)."]}